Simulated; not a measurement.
{"series": "The ions of Ni(CO)ₙ(NH3), in the gas", "what_changes": "the number of CO ligands, n", "about": "These values are gathered from the members' own records, and the series may have further members that aren't given here. A pair of members is compared in the methods that have both. The methods disagree on it if two put it in opposite orders, each by more than any stated margin, and it's otherwise too close to tell if one is within that margin. Signs are counted likewise. A percentage is null where the mean size is within the margin. Agreement between methods doesn't show that they're right.", "quantities": [{"quantity": "the vertical ionisation energy, in eV", "methods_and_checks": ["Single points in PySCF, in a triple-zeta basis with diffuse functions (quadruple zeta for CCSD(T)), on ωB97X-D3(BJ) structures, with a shared spin–orbit shift and, unless the value is vertical, zero-point energy. A member may never have been made. The check that follows covers only the members that are marked as within it. On 24 measured vertical ionisation energies of transition metals' compounds (d⁰ and d¹⁰ halides and oxides, metallocenes and two carbonyls), ωB97M-V is off by a mean of 0.22 eV (2.3%), which passes the limit of 5% that was set beforehand, as do its trends."]}, {"quantity": "the adiabatic ionisation energy, in eV", "methods_and_checks": ["Single points in PySCF, in a triple-zeta basis with diffuse functions (quadruple zeta for CCSD(T)), on ωB97X-D3(BJ) structures, with a shared spin–orbit shift and, unless the value is vertical, zero-point energy. A member may never have been made. Each ion has the lowest form that any start reached. Other isomers weren't searched for, and may lie lower. The check that follows covers only the members that are marked as within it. On 23 measured adiabatic ionisation energies of transition metals' compounds (small oxides, carbonyls, Cp compounds and three monofluorides), ωB97M-V is off by a mean of 0.22 eV (2.9%), which passes the limit of 5% that was set beforehand, as do its trends."], "agreement": {"margin": 0.05, "all methods": {"on_each_pair's_order": {"agree": 3, "disagree": 0}}, "PBE0-D3(BJ) against ωB97M-V": {"on_each_pair's_order": {"agree": 3, "disagree": 0}, "mean_difference": 0.223, "mean_absolute_difference_as_percent_of_the_mean_size": 3.6}, "r²SCAN-D4 against ωB97M-V": {"on_each_pair's_order": {"agree": 3, "disagree": 0}, "mean_difference": 0.807, "mean_absolute_difference_as_percent_of_the_mean_size": 13.0}, "B2GP-PLYP-D3(BJ) against ωB97M-V": {"on_each_pair's_order": {"agree": 3, "disagree": 0}, "mean_difference": 1.46, "mean_absolute_difference_as_percent_of_the_mean_size": 23.5}, "CCSD(T) against ωB97M-V": {"on_each_pair's_order": {"agree": 3, "disagree": 0}, "mean_difference": 0.537, "mean_absolute_difference_as_percent_of_the_mean_size": 8.6}}}, {"quantity": "the adiabatic electron affinity, in eV"}, {"quantity": "the peak of the total cross section for ionisation by electrons, in Å²", "methods_and_checks": ["The binary-encounter-Bethe (BEB) model, on PySCF's Hartree–Fock orbitals with its threshold moved to DFT's ionisation energy, or on G₀W₀'s levels from ωB97X-D3(BJ). Both have core potentials beyond Ne. On 1 measured peak cross section of a transition metal's compound, BEB on Hartree–Fock's levels is off by 0.30 Å² (2.0%), but that is too few to judge."], "agreement": {"BEB on G₀W₀'s levels against BEB on Hartree–Fock's levels": {"on_each_pair's_order": {"agree": 3, "disagree": 0}, "mean_difference": 2.55, "mean_absolute_difference_as_percent_of_the_mean_size": 22.7}}}, {"quantity": "the mean static electronic polarisability, in Å³", "methods_and_checks": ["ωB97M-V without its VV10 term, in PySCF, with all electrons in x2c-TZVPPall and diffuse functions. The polarisability is the electronic part alone, from the dipole in small static fields. The check that follows covers only the members that are marked as within it. On 16 measured polarisabilities (of hydrides, halides, three metallocenes and OsO4), ωB97M-V is off by a mean of 0.31 Å³ (3.6%), which passes the limit of 6% that was set beforehand, as do its trends."]}]}